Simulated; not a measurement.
{"formula": "Na2Mn3O7", "space_group": "P-1", "property": "magnetic ground state among collinear orders", "method": {"name": "r²SCAN+U (U = 1.7 eV on Mn)", "program": "dft", "known_error": "On oxides and halides with a U in our tests, it told rightly whether a magnet has a net moment or is an antiferromagnet in 158 of 184, missed measured ordered moments by 0.3 μB on average, and gave an order to 10 of 11 that really have none. Its competing phases and elements may have used one too. Put on one zero, their energies agreed within 0.13 meV per atom in nine of ten, but about one magnetic run in fifty ended in another state."}, "notes": ["The moments are spins alone, and a site's is that within a sphere whose radius is about 0.4 of its atom's shortest bond.", "A label such as Mn1 counts that element's sites, in the structure's order.", "In our tests on oxides, the gap in r²SCAN with a U missed measured ones by 0.5 eV on average, and was about as often too wide as too narrow."], "caution": "Some of these results are doubtful; see the notes after them.", "values": {"magnetic_order": "ferromagnetic", "kind_of_order_is_decided_in_this_method": false, "net_moment_μB_per_formula_unit": 9.0, "magnetisation_T": 0.76, "site_moments_μB": {"Mn1": 2.6, "Mn2": 2.59, "Mn3": 2.57, "O3": -0.03, "O6": -0.03}, "list_of_orders": [{"order": "parallel spins", "energy_meV_per_magnetic_atom": 0}, {"order": "spins opposed in none of the Mn2–Mn3 pairs at 2.80 Å, none of the Mn1–Mn2 pairs at 2.81 Å, none of the Mn1–Mn3 pairs at 2.81 Å and all of the Mn1–Mn1 pairs at 5.64 Å", "energy_meV_per_magnetic_atom": 0.1}, {"order": "spins opposed in none of the Mn2–Mn3 pairs at 2.80 Å, none of the Mn1–Mn2 pairs at 2.81 Å, all of the Mn1–Mn3 pairs at 2.81 Å and none of the Mn1–Mn1 pairs at 5.64 Å", "energy_meV_per_magnetic_atom": 1.1}, {"order": "spins opposed in all of the Mn2–Mn3 pairs at 2.80 Å, none of the Mn1–Mn2 pairs at 2.81 Å, none of the Mn1–Mn3 pairs at 2.81 Å and none of the Mn1–Mn1 pairs at 5.64 Å", "energy_meV_per_magnetic_atom": 1.8}]}, "structure": {"cell": {"a": 6.7, "b": 6.739, "c": 7.552, "alpha": 103.6, "beta": 109.24, "gamma": 111.29}, "sites": [["Na", "2i", 0.1637, 0.1721, 0.4362], ["Na", "2i", 0.2387, 0.3139, 0.0225], ["Mn", "2i", 0.1423, 0.6399, 0.4193], ["Mn", "2i", 0.2793, 0.7808, 0.8584], ["Mn", "2i", 0.4232, 0.9206, 0.279], ["O", "2i", 0.0469, 0.356, 0.2216], ["O", "2i", 0.1132, 0.8006, 0.2536], ["O", "2i", 0.1894, 0.5105, 0.6337], ["O", "2i", 0.2372, 0.9144, 0.6529], ["O", "2i", 0.3703, 0.6816, 0.0635], ["O", "2i", 0.3771, 0.0563, 0.0855], ["O", "2i", 0.4714, 0.7927, 0.4815]], "relaxed_in": "r²SCAN+U (U = 1.7 eV on Mn)", "starting_structure": "a calculated one from the Materials Project"}, "ground_state": {"method": "r²SCAN+U", "program": "dft", "energy_above_hull_meV_per_atom": 0}, "notes_on_the_results": {"notes": ["By their coarse meshes of k-points, the list's energies can be several meV off.", "The magnetic order is undecided, since the lowest states are too close to rank with confidence. One of them has opposed spins and no net moment, and the values are for another.", "This is the lowest state found from 43 collinear starts. The list's distances and energies, per Mn, are from rougher runs with fewer k-points, on the structure relaxed from parallel spins. With the full k-points, and relaxed only where that promised a gain, the best other state lies 0.1 meV per Mn higher. The gap depends on the order: in r²SCAN+U and on the same k-points, another state, with opposed spins and no net moment, has a gap that is 0.09 eV wider. In the rougher runs, an opposed order at +1.8 meV per Mn has a gap in r²SCAN+U that is 0.31 eV wider than parallel spins'. The list leaves out further states, from +1.1 up."]}}